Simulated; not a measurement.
{"formula": "Ca2PoI2", "space_group": "P-3m1", "property": "one free layer's structure and bands, and the energy to peel it off the crystal", "method": {"name": "r²SCAN+rVV10, with HSE06 for the gap that is marked so", "program": "dft", "known_error": "In our tests its exfoliation energies lay within the wide scatter of measurements for three crystals and 35% under the one measurement for a fourth, the gaps of 11 monolayers were on average a fifth narrower than tunnelling spectra give on a substrate (which itself narrows them), and the ionisation energies of three dichalcogenides were within 0.15 eV of the usual values on a substrate, so that with the narrow gaps their affinities came out 0.4 to 0.6 eV too large, while wide-gap BN's ionisation energy was 1.5 eV too small. Those tests were all without HSE06."}, "notes": ["The layer's other figures leave out spin–orbit coupling.", "The shortest contact between the crystal's layers is I–I.", "The layer was relaxed with about 14 Å of vacuum between its images, keeping its symmetry, and wasn't tested for distortions or unstable vibrations. Its cell is converged to about 0.3% by its stress, with any steps made between relaxations in fixed cells.", "The space group and the ground state are the bulk crystal's, as are the sizes of the errors in the later notes, though their warnings about the method hold for the layer too.", "The remaining notes are on the crystal's structure and ground state.", "Nearly all the compounds of Po from which the hull is built are copies of like elements' compounds, so a missing competing phase is likelier than usual.", "Without spin–orbit coupling, the gap in r²SCAN+rVV10 of a compound of Pb, Bi or Po can be far wider than the real one, as it is in PbTe and Bi₂Te₃.", "With spin–orbit coupling a gap in r²SCAN+rVV10 is usually too narrow, so it needn't be nearer the real one than the gap without."], "caution": "Some of these results are doubtful; see the notes after them.", "values": {"exfoliation_energy_meV_per_Å2": 10.6, "exfoliation_energy_meV_per_atom": 38, "layer_band_gap_eV": 2.72, "layer_gap_is_direct": false, "layer_least_direct_gap_eV": 3.45, "layer_valence_top_at": "Γ", "layer_conduction_bottom_at": "M", "layer_band_gap_hse06_eV": 3.15, "layer_band_gap_with_spin_orbit_eV": 2.05, "layer_ionisation_energy_eV": 5.89, "layer_electron_affinity_eV": 3.17, "layer_magnetic_order": "none", "layer_thickness_between_outermost_nuclei_Å": 7.29, "layer_strain_when_freed_percent": 0.0, "layer_spacing_in_the_crystal_Å": 10.71, "shortest_contact_between_layers_Å": 4.32}, "structure": {"free_layer": {"layer_group_in_its_standard_setting": "p-3m1", "cell": {"a": 4.535, "b": 4.535, "gamma": 120.0}, "columns": ["element", "x", "y", "height_Å"], "atoms": [["Ca", 0.6667, 0.3333, -1.913], ["Ca", 0.3333, 0.6667, 1.913], ["Po", 0.0, 0.0, 0.0], ["I", 0.3333, 0.6667, -3.646], ["I", 0.6667, 0.3333, 3.646]], "relaxed_in": "r²SCAN+rVV10"}, "bulk_crystal": {"cell": {"a": 4.535, "c": 10.709}, "sites": [["Ca", "2d", "1/3", "2/3", 0.1782], ["Po", "1a", 0, 0, 0], ["I", "2d", "1/3", "2/3", 0.6604]], "relaxed_in": "r²SCAN+rVV10", "starting_structure": "a guess, made by putting other elements into another crystal's structure, with its cell estimated from like compounds, by learned potentials and a fit to DFT's volumes"}}, "ground_state": {"method": "r²SCAN+rVV10", "program": "dft", "energy_above_hull_meV_per_atom": 5, "magnetic_order": "none"}, "notes_on_the_results": {"notes": ["Where the edges lie is less sure than the gap, since other valleys may come close.", "In HSE06, by the DFT code, at the same positions and without spin–orbit coupling, the layer's gap is 3.15 eV, indirect by 0.58 eV. The crystal's gap in HSE06 is 3.03 eV.", "In the DFT code's r²SCAN+rVV10, the layer's gap is 2.05 eV with spin–orbit coupling and 2.72 eV without.", "The remaining notes are on the crystal's structure and ground state.", "The crystal's relaxation began in space group C2/m with 5 atoms in the primitive cell, and ended within 0.03 Å of the higher symmetry of space group P-3m1."]}, "run_times": {"this_property": ["r²SCAN+rVV10 single point, 7 runs (5 atoms): from 9 s to 33 s (both of those: 75 k-points) on 4 vCPUs, summing to 1.8 min.", "r²SCAN+rVV10 relaxation in a fixed cell, 2 runs (5 atoms, 25 k-points, cell with vacuum, 3 steps): 32 to 55 s each on 4 vCPUs.", "r²SCAN+rVV10 single point with band energies, 6 runs (5 atoms, 25 k-points, cell with vacuum): from 15 s (bands at 31 k-points) to 41 s (bands at 30 k-points) on 4 vCPUs, summing to 2.5 min.", "HSE06 single point with band energies, 2 runs (5 atoms, bands at 2 k-points): 27 s (36 k-points, cell with vacuum) and 37 s (50 k-points) on 16 vCPUs (Intel Xeon).", "r²SCAN+rVV10+SOC single point with band energies, 2 runs (5 atoms, 25 k-points, cell with vacuum): 33 s (bands at 10 k-points) and 44 s (with a search for the band edges over many further k-points) on 16 vCPUs (Intel Xeon).", "Together these used 60 vCPU-minutes."]}}